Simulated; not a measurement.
{"formula": "Mg(NO3)2", "space_group": "Pa-3", "property": "Bader charges", "method": {"name": "r²SCAN, with Bader's analysis of the density", "program": "our DFT code", "known_error": "In our tests on over 100 crystals, our DFT code's and VASP's mean charges of an element differed by 0.01 e in the median, and by about 0.3 e at most, in perchlorates, where our DFT code's match a calculation with all the electrons."}, "notes": ["A Bader charge is not an oxidation state: in a salt it's usually smaller, and in an alloy it also counts how the atoms share the space.", "Our own script averages the atoms' charges, and gives any maximum of the density on a bond between two like atoms of a non-metal or metalloid to those atoms.", "The remaining notes are on the crystal's structure and ground state.", "The gap in r²SCAN is typically 20 to 30% too narrow, by our tests."], "structure": {"cell": {"a": 7.552}, "sites": [["Mg", "4a", 0, 0, 0], ["N", "8c", 0.3227, 0.3227, 0.3227], ["O", "24d", 0.0617, 0.705, 0.3243]], "relaxed_in": "r²SCAN", "starting_structure": "a calculated one from the Materials Project"}, "values": {"mean_charges_e": {"Mg": 1.79, "N": 0.94, "O": -0.61}, "mean_basin_volumes_Å3": {"Mg": 4.9, "N": 5.7, "O": 14.5}}, "ground_state": {"method": "r²SCAN", "program": "our DFT code", "energy_above_hull_meV_per_atom": 0, "magnetic_order": "none"}, "notes_on_the_results": {"notes": ["The basins leave out 4% of the cell, where the density is under 0.001 electrons per bohr³.", "The remaining notes are on the crystal's structure and ground state.", "An estimate puts this formula's other structure higher. It rests on a stored DFT result in our DFT code's r²SCAN+rVV10, shifted by a fit to the scale of our DFT code's r²SCAN. Only the shift depends on a structure that a learned potential relaxed."]}, "run_times": {"this_property": ["Our DFT code, r²SCAN single point with Bader charges (36 atoms, 5×5×5 k-mesh): 10 s on 16 vCPUs (AMD EPYC)."]}}